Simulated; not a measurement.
{"formula": "Ca3P2", "space_group": "C2/m", "property": "orbital make-up of the electronic states", "method": {"name": "r²SCAN+rVV10, with Löwdin's projections of the states", "program": "our DFT code", "known_error": "In our tests on 61 crystals, our DFT code and VASP agreed within 0.05 eV on a centre and 1 point on a share nine times in ten, but another choice of orbitals often changes a share by 10 to 60% of itself, and typically moves a centre by 0.1 eV, or by 0.3 for an early metal's d and 0.7 for a metal's p."}, "notes": ["Our DFT code projects the states on free atoms' orbitals, made orthogonal by Löwdin's method, and our own script averages over energy, so counts and shares are approximate.", "A shell's centre is the mean energy of the middle 80% of its filled states, over all its element's atoms, and its marks are the means around their 10% and 90% points. Its count includes its share of the bonds, so a formally empty shell has one too.", "Energies are from the valence-band top, and states are counted down to −17 eV. A shell may have gaps between its marks, so its centre is a mean and needn't be a level. Weight in a distant band can pull a mark far out, and the centre too.", "The shares of the highest filled and the lowest empty state are means over any states that are degenerate with them. Those within 0.3 eV can differ, since a flatter band nearby can outweigh that state.", "The rest of the states lies in shells that aren't named, such as most elements' outer s, or in no orbital, as between the atoms. Most metals' empty p shells aren't projected on, so their neighbours' counts and shares take in part of that weight.", "The empty d shell of Ca is projected on for the shares, and not for the counts.", "The d shell of Ca is wide enough to take in part of the neighbours' states, so its weight in the filled states can be too high.", "The remaining notes are on the crystal's structure and ground state.", "The gap in r²SCAN+rVV10 is typically 20 to 30% too narrow, by our tests."], "structure": {"cell": {"a": 16.991, "b": 4.459, "c": 10.763, "beta": 98.31}, "sites": [["Ca", "2a", 0, 0, 0], ["Ca", "4i", 0.0278, 0, 0.6596], ["Ca", "4i", 0.2945, 0, 0.3728], ["Ca", "4i", 0.3265, 0, 0.0271], ["Ca", "4i", 0.3705, 0, 0.712], ["P", "4i", 0.1395, 0, 0.4831], ["P", "4i", 0.182, 0, 0.1369], ["P", "4i", 0.4666, 0, 0.186]], "relaxed_in": "r²SCAN+rVV10", "starting_structure": "a calculated one from the Open Quantum Materials Database"}, "values": {"filled_shells": {"P 3p": {"electrons_per_atom": 5.0, "centre_eV": -0.93, "lower_mark_eV": -2.0, "upper_mark_eV": -0.3}}, "shares_within_0.3_eV_of_the_valence_band_top_percent": {"P 3p": 76, "Ca 3d": 21, "the rest": 3}, "shares_within_0.3_eV_of_the_conduction_band_bottom_percent": {"Ca 3d": 80, "P 3p": 3, "the rest": 17}, "shares_of_the_highest_filled_state_percent": {"P 3p": 73, "Ca 3d": 25, "the rest": 3}, "shares_of_the_lowest_empty_state_percent": {"Ca 3d": 81, "P 3p": 1, "the rest": 17}}, "ground_state": {"method": "r²SCAN+rVV10", "program": "our DFT code", "energy_above_hull_meV_per_atom": 0, "magnetic_order": "none"}, "run_times": {"this_property": ["Our DFT code, r²SCAN+rVV10 single point with density of states, 2 runs (15 atoms, 108 k-points, 1,014-point k-mesh for the density of states): 55 to 59 s each on 16 vCPUs (AMD EPYC).", "Of these, the runs added for the analysis of the shells (methods run: r²SCAN+rVV10) used 15 vCPU-minutes.", "Of these, the runs added for the analysis of the band edges (methods run: r²SCAN+rVV10) used 16 vCPU-minutes.", "A calculation may also rest on runs that weren't added for it."]}}